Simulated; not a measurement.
{"formula": "Tl2CdSnTe4", "space_group": "I-42m", "property": "second-order optical susceptibility", "method": {"name": "r²SCAN perturbation theory to third order, for the electrons at low frequency with the ions held, on the structure from r²SCAN+rVV10", "program": "The DFT code, with our own scripts for the figures over directions", "known_error": "In our tests on CdTe, ZnGeP₂, GaAs and ZnO, whose gaps in r²SCAN are under 1.5 eV, the largest entries were 1.2, 1.2, 1.35 and 3.2 times those measured with infrared light (ZnO's by Zu et al., arXiv:2304.14532), and a smaller entry was far rougher."}, "notes": ["The response has local fields but no excitons, and keeps r²SCAN's own gap, which is about 0.9 eV on its k-mesh, though a mesh can miss the band edges.", "d is half of χ⁽²⁾, in Voigt's notation with x, y and z along a, b and c. Symmetry, and Kleinman's at low frequency, gives the entries that aren't listed, and all change sign in the inverted crystal.", "A powder's d is Kurtz and Perry's root mean square over orientations, which ignores phase matching. The largest d is a size, without its sign.", "The tests that give the known error had no compound of Tl.", "The values leave out spin–orbit coupling.", "The remaining notes are on the crystal's structure and ground state.", "Without spin–orbit coupling, a narrow gap in r²SCAN+rVV10 of a compound of Sb, Te, Hg or Tl can be too wide as well as too narrow."], "values": {"powder_d_pm_per_V": 71.4, "largest_d_with_pump_and_harmonic_polarised_alike_pm_per_V": 97.6, "light_polarised_for_that_d": "at θ = 55° from z and φ = 45° from x", "d_pm_per_V": {"d14": -84.5}, "refractive_indices_for_light_polarised": {"across c": 3.363, "along c": 3.529}, "miller_ratio_pm_per_V": 0.058}, "structure": {"cell": {"a": 8.507, "c": 7.221}, "sites": [["Tl", "4c", 0, 0.5, 0], ["Cd", "2a", 0, 0, 0], ["Sn", "2b", 0, 0, 0.5], ["Te", "8i", 0.1807, 0.1807, 0.2595]], "relaxed_in": "r²SCAN+rVV10", "starting_structure": "a measured one from the Crystallography Open Database"}, "ground_state": {"method": "r²SCAN+rVV10", "program": "dft", "energy_above_hull_meV_per_atom": 0, "magnetic_order": "none"}, "notes_on_the_results": {"notes": ["Miller's ratio is the powder's d over the cube of the mean linear susceptibility. The run bounds its own numerical error at 0.14 pm/V in an entry of d."]}, "run_times": {"this_property": ["r²SCAN DFPT Raman tensors and χ⁽²⁾ with their ground state (8 atoms, 4×4×4 k-mesh, 8×8×8 k-mesh for the density and further k-points of its own for the field's response): 7.3 min on 16 vCPUs (AMD EPYC)."]}}